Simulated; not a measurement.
{"formula": "Mg4Ga2Sn3", "space_group": "P-1", "property": "plasma frequency and Fermi velocity", "method": {"name": "r²SCAN", "program": "The DFT code and BoltzTraP2 26.3.1", "known_error": "In our tests on 28 metals, its plasma frequencies missed the measured ones by 13% in the median and were mostly too high, most of all in the magnets Fe and FeSn, at 1.7 and 2.6 times the measured."}, "notes": ["BoltzTraP2 interpolated the bands from 12322 irreducible k-points. The sums over the Fermi surface are at 300 K, without spin–orbit coupling. The plasma frequency is Drude's, unscreened. All electrons are taken to have one mean free path λ, which isn't calculated. Correlations that make electrons heavier are left out.", "The remaining notes are on the crystal's structure and ground state.", "The crystal's structure is within 0.1 Å of space group C2/m.", "r²SCAN puts grey tin, the reference for Sn, about 0.1 eV per atom too far below white tin, the metal (against the real difference in Mehl et al., arXiv:2010.07168). So a metal's formation energy can be about 0.1 eV too high for each Sn atom, as our fit to measured intermetallics also finds, with a wide scatter. That changes its energy above the hull only where elemental Sn is a competing phase."], "caution": "Some of these results are doubtful; see the notes after them.", "values": {"plasma_frequency_eV": 7.01, "rms_fermi_velocity_1e5_m_per_s": 11.1, "resistivity_times_mean_free_path_1e-16_ohm_m2": 11.8, "lowest_plasma_frequency_eV": 5.87, "highest_plasma_frequency_eV": 7.68, "resistivity_times_mean_free_path_along_best_axis_1e-16_ohm_m2": 9.97, "resistivity_times_mean_free_path_along_worst_axis_1e-16_ohm_m2": 16.6}, "structure": {"cell": {"a": 5.274, "b": 5.288, "c": 9.804, "alpha": 89.6, "beta": 89.75, "gamma": 48.25}, "sites": [["Mg", "2i", 0.0806, 0.0827, 0.6834], ["Mg", "2i", 0.3056, 0.3055, 0.1045], ["Ga", "2i", 0.3919, 0.3921, 0.8055], ["Sn", "1a", 0, 0, 0], ["Sn", "2i", 0.2068, 0.2083, 0.3966]], "relaxed_in": "r²SCAN", "starting_structure": "a calculated one from the Alexandria database"}, "ground_state": {"method": "r²SCAN", "program": "dft", "energy_above_hull_meV_per_atom": 116, "magnetic_order": "none"}, "notes_on_the_results": {"notes": ["The plasma frequency is 7.68 eV at 12° from [1−10], 7.37 along [011] and 5.87 at 20° from [11−1], with a root mean square of 7.01. On their own k-mesh, these sums have 0.34 states per eV and atom at the Fermi level.", "The resistivity times λ is 9.97 × 10⁻¹⁶ Ω m² at 9° from [1−10], 10.7 at 3° from [011] and 16.6 at 19° from [11−1], with a harmonic mean of 11.8.", "These figures aren't quite converged: between the two densest k-meshes that were used, the lowest, the middle and the highest plasma frequency differ by 0.12, 0.28 and 0.23 eV, and their root mean square by 3%.", "The remaining notes are on the crystal's structure and ground state.", "The crystal's relaxation moved far from the starting structure."]}, "run_times": {"this_property": ["r²SCAN single point with band energies, 14 runs (9 atoms, 224 k-points): from 11 s (bands at 217 k-points) to 88 s (bands at 2,464 k-points) on 16 vCPUs, summing to 7.9 min.", "BoltzTraP2, band interpolation and Boltzmann transport, 3 runs (9 atoms, 6 bands): from 13 s (586 irreducible k-points) to 22 s (1,513 irreducible k-points) on 4 vCPUs (Intel Xeon), summing to 51 s.", "BoltzTraP2, band interpolation and Boltzmann transport, 2 runs (9 atoms, 6 bands): 52 s (4,292 irreducible k-points) and 7.1 min (12,322 irreducible k-points) on 32 vCPUs.", "Together these used 6.4 vCPU-hours."]}}